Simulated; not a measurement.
{"formula": "C18H12Cl2N2O", "space_group": "P-1", "property": "relaxed structure and formation energy", "method": {"name": "r²SCAN+rVV10", "program": "dft", "known_error": "On molecular and organic crystals with hydrogen in our tests, none with a Hubbard U, it put 14 formation energies 0.1 eV per atom below their measured enthalpies, and made volumes 5% too small, on average. Its competing phases and elements may have used any of our builds. Put on one zero, their energies agreed within 0.13 meV per atom in nine of ten, but about one magnetic run in fifty ended in another state."}, "notes": ["The hull is built from a list of measured and predicted phases of these elements, in the same method. Most of those were relaxed by a learned potential and then loosely by DFT, which in a few left the potential's cell as it was.", "The formation energy leaves out zero-point energy, which matters with so much hydrogen.", "The cohesive energy is relative to free atoms, and not to free molecules.", "An organic compound can lie far above the hull and still keep, since its bonds change only over high barriers.", "The groups are judged by their atoms' distances, and leave out bonds to metals.", "A label such as C1 counts that element's sites, in the structure's order.", "The formation energy is relative to graphite, H₂ molecules, O₂ molecules, N₂ molecules and Cl₂ molecules.", "Our list of phases has no other structure of this formula, so none was compared.", "In a crystal of molecules, the gap in r²SCAN+rVV10 was typically 35 to 45% narrower than by G₀W₀ in our tests."], "values": {"formation_energy_eV_per_atom": -0.021, "energy_above_hull_meV_per_atom": 331, "cohesive_energy_eV_per_atom": 5.22, "band_gap_eV": 2.42, "gap_is_direct": false, "least_direct_gap_eV": 2.46, "density_g_per_cm3": 1.54, "volume_Å3_per_atom": 10.55, "magnetic_order": "none", "covalent_groups_of_non_metals_per_formula_unit": {"C18H12Cl2N2O": 1}, "dimensions_of_bonding": 0, "is_polar": false, "nearest_neighbours_Å": {"C–H": 1.08, "C–O": 1.23, "C–N": 1.33, "N–N": 1.35, "C–C": 1.36, "C–Cl": 1.73}, "neighbours": {"C1, C2, C3, C7, C8, C11, C15, C16, C17 and C18": "1 H at 1.08 Å and 2 C at 1.36 to 1.44 Å (C–C–C 105 to 123°)", "C4 and C10": "2 C at 1.36 to 1.47 Å and 1 N at 1.33 to 1.40 Å", "C5 and C13": "3 C at 1.40 to 1.47 Å", "C6": "1 H at 1.10 Å, 1 O at 1.23 Å and 1 C at 1.44 Å (O–C–C 124°)", "C9 and C14": "2 C at 1.39 Å (121 to 122° apart) and 1 Cl at 1.73 to 1.74 Å", "C12": "1 H at 1.08 Å, 1 C at 1.36 Å and 1 N at 1.38 Å (C–C–N 107°)", "H1, H2, H3, H4, H5, H6, H7, H8, H9, H10, H11 and H12": "1 C at 1.08 to 1.10 Å", "O": "1 C at 1.23 Å", "N1": "1 C at 1.33 Å and 1 N at 1.35 Å (C–N–N 105°)", "N2": "1 N at 1.35 Å and 2 C at 1.38 and 1.40 Å", "Cl1 and Cl2": "1 C at 1.73 to 1.74 Å"}, "lowest_mixture_of_other_formulas": [{"formula": "C", "share_of_atoms": 0.5}, {"formula": "NH4Cl", "space_group": "P-43m", "share_of_atoms": 0.343, "formation_energy_eV_per_atom": -0.706, "structure_is_from": "the Materials Project"}, {"formula": "H2O", "space_group": "R-3", "share_of_atoms": 0.086, "formation_energy_eV_per_atom": -1.067, "structure_is_from": "the Materials Project"}, {"formula": "CH4", "space_group": "I-43m", "share_of_atoms": 0.071, "formation_energy_eV_per_atom": -0.258, "structure_is_from": "the Materials Project"}], "energy_above_that_mixture_meV_per_atom": 331}, "structure": {"cell": {"a": 9.419, "b": 9.33, "c": 9.449, "alpha": 89.45, "beta": 117.24, "gamma": 90.62}, "sites": [["C", "2i", 0.0349, 0.1982, 0.1761], ["C", "2i", 0.0456, 0.7879, 0.542], ["C", "2i", 0.0844, 0.1582, 0.0649], ["C", "2i", 0.0911, 0.2542, 0.4535], ["C", "2i", 0.1435, 0.2045, 0.3381], ["C", "2i", 0.1417, 0.9068, 0.6322], ["C", "2i", 0.2052, 0.492, 0.988], ["C", "2i", 0.2089, 0.5542, 0.1222], ["C", "2i", 0.2442, 0.1255, 0.1163], ["C", "2i", 0.2744, 0.4933, 0.7647], ["C", "2i", 0.3026, 0.1666, 0.3867], ["C", "2i", 0.2998, 0.4457, 0.5489], ["C", "2i", 0.2888, 0.5534, 0.9124], ["C", "2i", 0.2988, 0.6785, 0.1826], ["C", "2i", 0.3542, 0.1276, 0.2768], ["C", "2i", 0.3564, 0.5352, 0.6765], ["C", "2i", 0.3824, 0.6755, 0.9788], ["C", "2i", 0.3888, 0.738, 0.1142], ["H", "2i", 0.0011, 0.1552, 0.9393], ["H", "2i", 0.0881, 0.7713, 0.8633], ["H", "2i", 0.0808, 0.7338, 0.4625], ["H", "2i", 0.0909, 0.9734, 0.6936], ["H", "2i", 0.1346, 0.3962, 0.9385], ["H", "2i", 0.1402, 0.5084, 0.1776], ["H", "2i", 0.3259, 0.4388, 0.4496], ["H", "2i", 0.3865, 0.1662, 0.5121], ["H", "2i", 0.444, 0.6194, 0.7024], ["H", "2i", 0.4779, 0.0995, 0.3148], ["H", "2i", 0.4494, 0.7246, 0.9234], ["H", "2i", 0.461, 0.8332, 0.1644], ["O", "2i", 0.2721, 0.939, 0.6404], ["N", "2i", 0.1727, 0.3861, 0.6939], ["N", "2i", 0.1897, 0.3561, 0.5626], ["Cl", "2i", 0.3066, 0.0835, 0.9756], ["Cl", "2i", 0.2947, 0.7626, 0.344]], "relaxed_in": "r²SCAN+rVV10", "before_relaxation": {"source": "a measured one from the Crystallography Open Database", "space_group": "P-1", "cell": {"a": 9.432, "b": 9.608, "c": 9.944, "alpha": 90.53, "beta": 116.92, "gamma": 93.43}, "sites": [["C", "2i", 0.0282, 0.2058, 0.1844], ["C", "2i", 0.0569, 0.7987, 0.5452], ["C", "2i", 0.0764, 0.1665, 0.079], ["C", "2i", 0.0779, 0.2501, 0.4497], ["C", "2i", 0.1303, 0.2051, 0.3383], ["C", "2i", 0.1583, 0.9138, 0.6383], ["C", "2i", 0.2047, 0.4851, 0.9686], ["C", "2i", 0.2145, 0.5424, 0.0993], ["C", "2i", 0.2304, 0.1264, 0.1282], ["C", "2i", 0.2689, 0.4898, 0.7523], ["C", "2i", 0.2839, 0.1618, 0.3846], ["C", "2i", 0.2883, 0.4468, 0.5434], ["C", "2i", 0.2878, 0.5476, 0.8963], ["C", "2i", 0.3093, 0.6642, 0.162], ["C", "2i", 0.334, 0.123, 0.2806], ["C", "2i", 0.3473, 0.5343, 0.6659], ["C", "2i", 0.3854, 0.6678, 0.9645], ["C", "2i", 0.3975, 0.726, 0.0965], ["H", "2i", 0.0069, 0.1667, 0.9765], ["H", "2i", 0.0746, 0.7665, 0.8479], ["H", "2i", 0.0853, 0.7553, 0.4778], ["H", "2i", 0.112, 0.975, 0.698], ["H", "2i", 0.1414, 0.4029, 0.927], ["H", "2i", 0.1579, 0.4998, 0.1456], ["H", "2i", 0.3162, 0.449, 0.4649], ["H", "2i", 0.3531, 0.1592, 0.4871], ["H", "2i", 0.4235, 0.6085, 0.6891], ["H", "2i", 0.4365, 0.0947, 0.3123], ["H", "2i", 0.4439, 0.7099, 0.9197], ["H", "2i", 0.4643, 0.8059, 0.141], ["O", "2i", 0.289, 0.9476, 0.6473], ["N", "2i", 0.1667, 0.3807, 0.6843], ["N", "2i", 0.1795, 0.354, 0.5561], ["Cl", "2i", 0.2935, 0.0806, 0.9962], ["Cl", "2i", 0.3134, 0.7413, 0.3225]]}}, "measured": ["Measured at an unlisted temperature: a = 9.432 Å, b = 9.608 Å, c = 9.944 Å, α = 90.53°, β = 116.92° and γ = 93.43° (Susindran et al., Acta Crystallographica E, 2010; COD 2227410). The relaxed volume is 7.9% smaller. In the measured cell, the relaxed fractional coordinates put the farthest atom 0.43 Å from its measured place."], "notes_on_the_results": {"notes": ["DFT reaches this structure both by itself and after a learned potential has taken the relaxation's first steps. No distortion of lower symmetry was looked for, except any that an order of spins or orbitals brings, so the crystal may be unstable against one.", "Its volume ends 8% smaller than in the measured structure from which it began. The calculation leaves out thermal and zero-point expansion.", "The strongest bonds, judged by their lengths, form separate C₁₈H₁₂ON₂Cl₂ groups, and the shortest contact between those is H–O at 2.23 Å. Between atoms other than H it is C–C at 3.21 Å.", "No moments survive from a start with parallel spins.", "The band gap is indirect, from the zone-boundary point k = (0.5, 0, −0.5) to the zone-boundary point k = (0, 0.5, 0). The least direct gap lies at the zone-boundary point k = (−0.5, 0.5, 0.5). Here k is in the reciprocal axes of the conventional cell."]}, "run_times": {"relaxation_and_ground_state": ["The learned potential PET-MAD, first guess at the structure, which DFT may not use (70 atoms): 53 s on 4 vCPUs (AMD EPYC).", "r²SCAN+rVV10 single point, 2 runs (70 atoms, 18 k-points, spin-polarised): 16 to 43 s each on 16 vCPUs.", "r²SCAN+rVV10 relaxation, 5 runs (70 atoms): from 14 s (12 k-points, 2 steps) to 75 s (18 k-points, 19 steps) on 16 vCPUs, summing to 3.5 min.", "r²SCAN+rVV10 single point with band energies, 2 runs (70 atoms, 3×3×3 k-mesh): 25 s (bands at 66 k-points) and 79 s (bands at 94 k-points) on 16 vCPUs.", "Together these used 1.7 vCPU-hours."]}}